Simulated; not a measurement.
{"material": "Ge/Si₀.₅₆₂₅Ge₀.₃₁₂₅Sn₀.₁₂₅ on Si₀.₂₅Ge₀.₇₅(001)", "family": "junctions of silicon, germanium and tin", "design": {"substrate": "Si0.25Ge0.75", "face": "001", "first": "Ge", "second": "Si0.5625Ge0.3125Sn0.125"}, "junction": "Ge/Si₀.₅₆₂₅Ge₀.₃₁₂₅Sn₀.₁₂₅ on Si₀.₂₅Ge₀.₇₅(001)", "substrate": "Si0.25Ge0.75", "face": "001", "method": "VASP. Each layer is strained to the substrate's lattice and relaxed in r²SCAN+rVV10. Its band edges are HSE06's, plus the shift that spin–orbit coupling gives the valence edge in r²SCAN. A superlattice of the two, relaxed in r²SCAN, lines them up. An alloy's conduction edge is the centre of its lowest unfolded valley. Its valence edge comes from the centre of its cell's three top levels, split again by the standard three-band formula, with its parents' calculated splitting under this strain and the cell's own strength of spin–orbit coupling.", "check_against_measurements": {"summary": "Against 19 measured junctions on (001), the barrier for holes missed by 0.10 eV on average, which passed narrowly. Most were measured by only one laboratory each, 17 have pure silicon as one side, and only three differ in tin, by up to 10%. The four barriers for electrons all join silicon to alloys with at most 35% germanium, so those in germanium-rich or tin alloys are unchecked, as are junctions of germanium with its tin alloys, the (110) face and the gaps.", "properties": {"barrier for holes": {"bar": "met", "least_change_taken_as_resolved": "0.2 eV"}, "barrier for electrons": {"bar": "missed, with only four measured junctions against the six needed, though those were 0.05 eV off on average", "least_change_taken_as_resolved": "0.2 eV"}}}, "limits": "The atoms are at rest and the interfaces abrupt. Each layer is taken as coherent and uniform, whether or not it could be grown so. This method's gaps are mostly too small, by up to about 0.3 eV in cubic III–V compounds, 0.5 in cubic II–VI ones and 0.9 in ZnO, so it can close a narrow gap that is really open. Against the centre of the top levels in cells of 256 atoms, in r²SCAN without spin–orbit coupling, an alloy's valence edge was mostly within 0.04 eV, but up to 0.12 too low in alloys of very unlike anions, whose highest, partly localised level lay up to 0.18 above it. The small cell also mixes the valleys, so the conduction edge can lie 0.3 eV above the cell's lowest level, and is then uncertain by about 0.1.", "definition": "A barrier is the step in energy that a carrier meets in passing from the first layer into the second, as the mean of the superlattice's two interfaces. For electrons it is the second layer's conduction edge less the first's, and for holes the first layer's valence edge less the second's.", "barriers_eV": {"HSE06": {"electrons": -0.189, "holes": 0.284}, "HSE06 with spin–orbit coupling": {"electrons": -0.189, "holes": 0.3}}, "alignment_as_calculated": "of type II, with electrons in the second layer and holes in the first, whose edges lie 0.51 eV apart, though its smaller barrier is near enough to zero for the method's error to change the type", "first_layer": {"material": "Ge", "cell": "four atoms", "unstrained_a_by_Vegards_law_A": 5.65, "mean_strain_in_plane_percent": -0.96, "strain_along_growth_axis_percent": 0.76, "mean_tensile_stress_in_plane_GPa": -1.5, "mean_bond_lengths_A": {"Ge–Ge": 2.437}, "band_gap_eV": {"HSE06": 0.8, "HSE06 with spin–orbit coupling": 0.704}, "HSE06_valleys_above_conduction_edge_eV": {"L": [0.0, 0.0, 0.0, 0.0], "Δ": [0.13, 0.13, 0.3], "Γ": [0.17], "X": [0.34, 0.34, 0.48]}, "r2SCAN_splitting_of_top_two_valence_bands_eV": 0.078, "structure_before_relaxing": {"cell_A": [[3.957, 0.0, 0.0], [0.0, 3.957, 0.0], [0.0, 0.0, 5.701]], "symbols": ["Ge", "Ge", "Ge", "Ge"], "positions_A": [[0.0, 0.0, 0.713], [1.978, 0.0, 2.138], [1.978, 1.978, 3.563], [0.0, 1.978, 4.989]]}, "structure_after_relaxing": {"cell_A": [[3.957, 0.0, 0.0], [0.0, 3.957, 0.0], [0.0, 0.0, 5.693]], "symbols": ["Ge", "Ge", "Ge", "Ge"], "positions_A": [[0.0, -0.0, 0.712], [1.978, 0.0, 2.135], [1.978, 1.978, 3.558], [-0.0, 1.978, 4.981]]}}, "second_layer": {"material": "Si0.5625Ge0.3125Sn0.125", "cell": "one special quasirandom structure of 32 atoms", "unstrained_a_by_Vegards_law_A": 5.638, "mean_strain_in_plane_percent": -0.74, "strain_along_growth_axis_percent": 0.35, "mean_tensile_stress_in_plane_GPa": -0.9, "mean_bond_lengths_A": {"Ge–Ge": 2.455, "Ge–Sn": 2.58, "Si–Ge": 2.408, "Si–Si": 2.362, "Si–Sn": 2.543, "Sn–Sn": 2.704}, "band_gap_eV": {"HSE06": 0.895, "HSE06 with spin–orbit coupling": 0.814}, "HSE06_valleys_above_conduction_edge_eV": {"Δ": [0.01, 0.01, 0.0], "X": [0.07, 0.07, 0.05], "L": [0.41, 0.4, 0.43, 0.38], "Γ": [1.33]}, "splitting_of_top_two_valence_bands_from_its_parents_under_this_strain_eV": 0.06, "small_cells_own_highest_level_above_the_valence_edge_eV": 0.072, "structure_before_relaxing": {"cell_A": [[7.914, 0.0, 0.0], [0.0, 7.914, 0.0], [0.0, 0.0, 11.356]], "symbols": ["Ge", "Si", "Si", "Si", "Si", "Si", "Sn", "Si", "Ge", "Si", "Si", "Ge", "Si", "Si", "Si", "Si", "Si", "Ge", "Sn", "Ge", "Si", "Ge", "Sn", "Si", "Ge", "Ge", "Si", "Si", "Si", "Sn", "Ge", "Ge"], "positions_A": [[0.0, 0.0, 0.71], [1.978, 0.0, 2.129], [1.978, 1.978, 3.549], [0.0, 1.978, 4.968], [0.0, 0.0, 6.387], [1.978, 0.0, 7.807], [1.978, 1.978, 9.226], [0.0, 1.978, 10.646], [0.0, 3.957, 0.71], [1.978, 3.957, 2.129], [1.978, 5.935, 3.549], [0.0, 5.935, 4.968], [0.0, 3.957, 6.387], [1.978, 3.957, 7.807], [1.978, 5.935, 9.226], [0.0, 5.935, 10.646], [3.957, 0.0, 0.71], [5.935, 0.0, 2.129], [5.935, 1.978, 3.549], [3.957, 1.978, 4.968], [3.957, 0.0, 6.387], [5.935, 0.0, 7.807], [5.935, 1.978, 9.226], [3.957, 1.978, 10.646], [3.957, 3.957, 0.71], [5.935, 3.957, 2.129], [5.935, 5.935, 3.549], [3.957, 5.935, 4.968], [3.957, 3.957, 6.387], [5.935, 3.957, 7.807], [5.935, 5.935, 9.226], [3.957, 5.935, 10.646]]}, "structure_after_relaxing": {"cell_A": [[7.914, 0.0, 0.0], [0.0, 7.914, 0.0], [0.0, 0.0, 11.316]], "symbols": ["Ge", "Si", "Si", "Si", "Si", "Si", "Sn", "Si", "Ge", "Si", "Si", "Ge", "Si", "Si", "Si", "Si", "Si", "Ge", "Sn", "Ge", "Si", "Ge", "Sn", "Si", "Ge", "Ge", "Si", "Si", "Si", "Sn", "Ge", "Ge"], "positions_A": [[0.074, -0.054, 0.746], [2.001, -0.02, 2.178], [1.958, 1.957, 3.513], [0.156, 1.956, 5.02], [0.056, -0.028, 6.329], [1.977, -0.13, 7.699], [1.983, 1.979, 9.16], [0.04, 1.972, 10.796], [0.058, 4.023, 0.725], [1.975, 3.975, 2.199], [2.005, 5.953, 3.506], [0.026, 5.953, 4.874], [0.143, 3.977, 6.25], [1.978, 4.093, 7.696], [1.95, 5.943, 9.138], [0.072, 5.958, 10.576], [3.887, -0.027, 0.768], [5.911, -0.125, 2.066], [5.961, 1.975, 3.58], [3.81, 1.96, 5.027], [3.908, -0.08, 6.334], [5.942, -0.079, 7.66], [5.92, 1.886, 9.32], [3.905, 1.941, 10.823], [3.901, 3.987, 0.751], [5.94, 4.087, 2.091], [5.906, 5.943, 3.56], [3.926, 5.949, 4.881], [3.818, 4.032, 6.256], [5.937, 4.02, 7.66], [5.963, 6.014, 9.271], [3.879, 5.979, 10.596]]}}, "superlattice_before_relaxing": {"cell_A": [[7.914, 0.0, 0.0], [0.0, 7.914, 0.0], [0.0, 0.0, 34.052]], "symbols": ["Ge", "Ge", "Ge", "Ge", "Ge", "Ge", "Ge", "Ge", "Ge", "Ge", "Ge", "Ge", "Ge", "Ge", "Ge", "Ge", "Ge", "Ge", "Ge", "Ge", "Ge", "Ge", "Ge", "Ge", "Ge", "Ge", "Ge", "Ge", "Ge", "Ge", "Ge", "Ge", "Ge", "Ge", "Ge", "Ge", "Ge", "Ge", "Ge", "Ge", "Ge", "Ge", "Ge", "Ge", "Ge", "Ge", "Ge", "Ge", "Ge", "Si", "Si", "Si", "Si", "Si", "Sn", "Si", "Ge", "Si", "Si", "Ge", "Si", "Si", "Si", "Si", "Si", "Ge", "Sn", "Ge", "Si", "Ge", "Sn", "Si", "Ge", "Ge", "Si", "Si", "Si", "Sn", "Ge", "Ge", "Ge", "Si", "Si", "Si", "Ge", "Si", "Si", "Ge", "Si", "Ge", "Sn", "Ge", "Ge", "Ge", "Si", "Si"], "positions_A": [[0.0, 0.0, 0.712], [1.978, 0.0, 2.135], [1.978, 1.978, 3.558], [0.0, 1.978, 4.981], [0.0, 0.0, 6.404], [1.978, 0.0, 7.828], [1.978, 1.978, 9.251], [0.0, 1.978, 10.674], [0.0, 0.0, 12.097], [1.978, 0.0, 13.52], [1.978, 1.978, 14.944], [0.0, 1.978, 16.367], [0.0, 3.957, 0.712], [1.978, 3.957, 2.135], [1.978, 5.935, 3.558], [0.0, 5.935, 4.981], [0.0, 3.957, 6.404], [1.978, 3.957, 7.828], [1.978, 5.935, 9.251], [0.0, 5.935, 10.674], [0.0, 3.957, 12.097], [1.978, 3.957, 13.52], [1.978, 5.935, 14.944], [0.0, 5.935, 16.367], [3.957, 0.0, 0.712], [5.935, 0.0, 2.135], [5.935, 1.978, 3.558], [3.957, 1.978, 4.981], [3.957, 0.0, 6.404], [5.935, 0.0, 7.828], [5.935, 1.978, 9.251], [3.957, 1.978, 10.674], [3.957, 0.0, 12.097], [5.935, 0.0, 13.52], [5.935, 1.978, 14.944], [3.957, 1.978, 16.367], [3.957, 3.957, 0.712], [5.935, 3.957, 2.135], [5.935, 5.935, 3.558], [3.957, 5.935, 4.981], [3.957, 3.957, 6.404], [5.935, 3.957, 7.828], [5.935, 5.935, 9.251], [3.957, 5.935, 10.674], [3.957, 3.957, 12.097], [5.935, 3.957, 13.52], [5.935, 5.935, 14.944], [3.957, 5.935, 16.367], [0.074, 7.86, 17.824], [2.001, 7.894, 19.257], [1.958, 1.957, 20.591], [0.156, 1.956, 22.098], [0.056, 7.886, 23.408], [1.977, 7.783, 24.777], [1.983, 1.979, 26.238], [0.04, 1.972, 27.875], [0.058, 4.023, 17.804], [1.975, 3.975, 19.277], [2.005, 5.953, 20.584], [0.026, 5.953, 21.952], [0.143, 3.977, 23.329], [1.978, 4.093, 24.774], [1.95, 5.943, 26.217], [0.072, 5.958, 27.655], [3.887, 7.887, 17.847], [5.911, 7.789, 19.145], [5.961, 1.975, 20.658], [3.81, 1.96, 22.105], [3.908, 7.834, 23.413], [5.942, 7.835, 24.739], [5.92, 1.886, 26.399], [3.905, 1.941, 27.902], [3.901, 3.987, 17.83], [5.94, 4.087, 19.169], [5.906, 5.943, 20.638], [3.926, 5.949, 21.959], [3.818, 4.032, 23.334], [5.937, 4.02, 24.738], [5.963, 6.014, 26.349], [3.879, 5.979, 27.674], [0.074, 7.86, 29.14], [2.001, 7.894, 30.572], [1.958, 1.957, 31.907], [0.156, 1.956, 33.414], [0.058, 4.023, 29.119], [1.975, 3.975, 30.593], [2.005, 5.953, 31.9], [0.026, 5.953, 33.268], [3.887, 7.887, 29.162], [5.911, 7.789, 30.46], [5.961, 1.975, 31.974], [3.81, 1.96, 33.421], [3.901, 3.987, 29.145], [5.94, 4.087, 30.485], [5.906, 5.943, 31.954], [3.926, 5.949, 33.275]]}, "superlattice_after_relaxing": {"cell_A": [[7.914, 0.0, 0.0], [0.0, 7.914, 0.0], [0.0, 0.0, 34.052]], "symbols": ["Ge", "Ge", "Ge", "Ge", "Ge", "Ge", "Ge", "Ge", "Ge", "Ge", "Ge", "Ge", "Ge", "Ge", "Ge", "Ge", "Ge", "Ge", "Ge", "Ge", "Ge", "Ge", "Ge", "Ge", "Ge", "Ge", "Ge", "Ge", "Ge", "Ge", "Ge", "Ge", "Ge", "Ge", "Ge", "Ge", "Ge", "Ge", "Ge", "Ge", "Ge", "Ge", "Ge", "Ge", "Ge", "Ge", "Ge", "Ge", "Ge", "Si", "Si", "Si", "Si", "Si", "Sn", "Si", "Ge", "Si", "Si", "Ge", "Si", "Si", "Si", "Si", "Si", "Ge", "Sn", "Ge", "Si", "Ge", "Sn", "Si", "Ge", "Ge", "Si", "Si", "Si", "Sn", "Ge", "Ge", "Ge", "Si", "Si", "Si", "Ge", "Si", "Si", "Ge", "Si", "Ge", "Sn", "Ge", "Ge", "Ge", "Si", "Si"], "positions_A": [[0.033, 0.007, 0.691], [1.985, -0.029, 2.147], [1.988, 1.979, 3.538], [0.001, 1.978, 4.961], [-0.004, 0.005, 6.401], [1.979, -0.0, 7.828], [1.978, 1.979, 9.259], [-0.005, 1.98, 10.688], [-0.008, 0.003, 12.116], [1.977, 0.012, 13.527], [1.978, 1.975, 14.977], [0.002, 1.982, 16.413], [0.03, 3.95, 0.683], [1.981, 3.986, 2.143], [1.976, 5.935, 3.59], [-0.012, 5.935, 4.985], [-0.004, 3.951, 6.401], [1.979, 3.957, 7.827], [1.977, 5.935, 9.26], [-0.002, 5.933, 10.693], [-0.008, 3.954, 12.125], [1.983, 3.946, 13.535], [1.984, 5.94, 14.927], [0.031, 5.934, 16.366], [3.934, -0.043, 0.686], [5.939, 0.004, 2.09], [5.933, 1.978, 3.529], [3.962, 1.979, 4.971], [3.964, 0.001, 6.402], [5.938, 0.003, 7.834], [5.936, 1.979, 9.26], [3.96, 1.978, 10.684], [3.961, 0.004, 12.114], [5.932, 0.0, 13.556], [5.929, 1.977, 14.994], [3.948, 1.953, 16.426], [3.937, 4.001, 0.69], [5.942, 3.952, 2.091], [5.945, 5.935, 3.523], [3.975, 5.935, 4.976], [3.964, 3.955, 6.402], [5.937, 3.954, 7.833], [5.937, 5.934, 9.26], [3.958, 5.935, 10.689], [3.961, 3.953, 12.113], [5.926, 3.957, 13.561], [5.923, 5.937, 14.994], [3.917, 5.961, 16.402], [0.034, 7.894, 17.81], [2.003, 7.919, 19.202], [1.963, 1.949, 20.587], [0.165, 1.953, 22.098], [0.059, 7.882, 23.399], [1.976, 7.781, 24.771], [1.983, 1.979, 26.231], [0.045, 1.969, 27.877], [0.046, 3.979, 17.825], [1.979, 3.951, 19.266], [2.006, 5.962, 20.538], [0.031, 5.957, 21.927], [0.147, 3.982, 23.316], [1.977, 4.096, 24.767], [1.949, 5.944, 26.208], [0.077, 5.961, 27.646], [3.914, 7.905, 17.807], [5.9, 7.815, 19.153], [5.955, 1.974, 20.691], [3.8, 1.959, 22.116], [3.905, 7.829, 23.408], [5.943, 7.833, 24.732], [5.92, 1.883, 26.401], [3.899, 1.937, 27.904], [3.906, 3.966, 17.823], [5.93, 4.059, 19.18], [5.902, 5.943, 20.62], [3.919, 5.953, 21.938], [3.814, 4.04, 23.326], [5.938, 4.02, 24.731], [5.964, 6.016, 26.345], [3.874, 5.982, 27.666], [0.087, 7.852, 29.144], [2.002, 7.886, 30.61], [1.957, 1.981, 31.915], [0.128, 1.975, 33.383], [0.064, 4.031, 29.111], [1.975, 3.984, 30.592], [2.008, 5.931, 31.949], [0.005, 5.939, 33.296], [3.874, 7.881, 29.167], [5.911, 7.774, 30.44], [5.966, 1.973, 31.918], [3.841, 1.982, 33.377], [3.896, 3.992, 29.137], [5.941, 4.099, 30.464], [5.906, 5.943, 31.953], [3.953, 5.932, 33.307]]}, "run_times": ["r²SCAN+rVV10 relaxation of a strained layer in VASP, 2 runs (4 to 32 atoms): 183 to 1,121 s each on 16 vCPUs (AMD EPYC, Intel Xeon).", "r²SCAN and HSE06 levels of a strained layer in VASP, 2 runs (4 to 32 atoms): 183 to 1,688 s each on 16 vCPUs (AMD EPYC, Intel Xeon).", "r²SCAN levels of a strained layer, without and with spin–orbit coupling, in VASP, 2 runs (4 to 32 atoms): 90 to 435 s each on 16 vCPUs (AMD EPYC).", "r²SCAN relaxation of the superlattice in VASP (96 atoms): 729 s on 60 vCPUs (Intel Xeon)."]}